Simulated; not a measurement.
{"material": "amorphous Al₄₃Ge₄₂Si₁₀Ga₅ oxide", "nominal_atomic_percent": {"Al": 15.58, "Ga": 1.81, "Ge": 15.22, "O": 63.77, "Si": 3.62}, "how_its_cells_were_made": "The learned potential PET-MAD-S 1.6 cooled 6 melts of about 101 atoms (starting temperature 3300 to 3800 K) at 72 to 84 K/ps, with its pressure corrected to DFT's, to 45% of their starting temperature, and then to 300 K in a few ps. VASP, in r²SCAN+rVV10 without spin, then relaxed each glass's atoms and volume at 0 K. Springs kept the hot anions from pairing. So fast a quench leaves more disorder than a real glass has, and the composition may really crystallise or unmix.", "cells": 6, "density": {"method": "The volume that VASP's r²SCAN+rVV10 gave after the learned potential's quench.", "known_error": "It was 4% from the measured density (root mean square) in 45 oxide glasses and dense films.", "g_per_cm3": 3.59}, "thermal_conductivity": {"method": "Calculated by the harmonic theory of Allen and Feldman, in r²SCAN+rVV10 without spin, by our plane-wave PAW DFT code. That relaxed each cell's atoms again at its volume, to 0.003 eV/Å, and found its force constants by perturbation theory, at 500 eV and Γ. They were interpolated to 4×4×4 wavevectors, with the long-ranged forces of the Born charges. A mode's diffusivity sums its couplings to the others by the heat flux, and we gave that sum's delta function a Gaussian's standard deviation of 1.3 meV, which is four spacings of the lower half of the modes. The modes have Bose–Einstein statistics, and the structure is frozen at every temperature. Anharmonicity, the long free paths of sound waves, any electrons' heat and a film's interfaces are left out.", "known_error": "It usually reads low, and it failed its check on films. For about 55 bulk oxide glasses at room temperature, it gave a median 0.8 of the measured value, and 0.65 to 1.1 for eight in ten. About a quarter of those were measured as diffusivities, which we multiplied by our own heat capacities. For 19 oxide and nitride films the median was 0.8 too, but that range was 0.5 to 1.6, and it predicted the changes between one laboratory's films no better than assuming none. In–Zn and In–Ga–Zn oxides read 0.45 to 0.75, and no oxide of Hf or Zr could be checked. Other temperatures are nearly unchecked, and the cold values can be much lower still, as Si₃N₄'s was at 100 K.", "numerical_tests": "In tests on three to fourteen oxide cells each, other k-points, a higher cutoff or HSE06 moved the value at 300 K by under 2%. Twice the atoms moved Al₂O₃'s by 2%, and SiO₂'s by −1 ± 8%. VASP's force constants, with our own sum, agreed within 3% in two cells.", "at_300_k_w_per_m_k": 0.812, "its_standard_error_over_the_cells": 0.03, "by_cell_at_300_k_w_per_m_k": {"1": 0.825, "2": 0.818, "3": 0.965, "4": 0.737, "5": 0.781, "6": 0.743}, "thermal_diffusivity_at_300_k_mm2_per_s": 0.375, "by_temperature_w_per_m_k": {"100 K": 0.412, "150 K": 0.57, "200 K": 0.678, "250 K": 0.755, "300 K": 0.812, "400 K": 0.885, "500 K": 0.928, "600 K": 0.954}}, "minimum_thermal_conductivity": {"method": "Cahill and Pohl's formula, for comparison, with the speeds of sound from Voigt's averages of VASP's r²SCAN+rVV10 elastic constants. For those a learned potential proposed how the ions follow a strain.", "known_error": "For about 75 oxides and nitrides, the value at 300 K was a median 1.0 times the measured one, and 0.7 to 1.6 for eight in ten. Such cells' Young's moduli average about a fifth under the measured ones, so the speeds are probably a tenth low.", "longitudinal_and_transverse_speeds_km_per_s": [5.58, 3.12], "at_300_k_w_per_m_k": 1.0, "at_high_temperature_w_per_m_k": 1.2}, "thermodynamics": {"method": "Our harmonic sums over the same r²SCAN+rVV10 modes of our DFT code, at constant volume.", "known_error": "They weren't checked against measurements. They leave out anharmonicity, expansion, the glass transition and the configurational entropy.", "heat_capacity_j_per_g_k": {"100 K": 0.223, "150 K": 0.348, "200 K": 0.451, "250 K": 0.535, "300 K": 0.602, "400 K": 0.696, "500 K": 0.755, "600 K": 0.792}, "vibrational_entropy_at_300_k_j_per_k_and_mole_of_atoms": 16.2, "zero_point_energy_mev_per_atom": 86.1}, "vibrations": {"method": "Our sums over the same harmonic r²SCAN+rVV10 modes and Allen–Feldman diffusivities of our DFT code, with the cells pooled. A participation ratio is 1 where all atoms share a mode's energy equally.", "known_error": "They weren't checked against measurements. In four cells of various glasses, VASP's wavenumbers agreed within about 5 cm⁻¹ (root mean square). So small a cell describes the lowest band poorly, and overstates a localised mode's participation ratio.", "columns": ["per cent of the modes", "their mean diffusivity in mm²/s", "per cent of the conductivity at 300 K", "their mean participation ratio at Γ", "per cent of the infrared intensity at Γ, by the Born charges of every cell"], "by_wavenumber_per_cm": {"0 to 100": [6.1, 0.726, 17.4, 0.36, 0.5], "100 to 200": [14.7, 0.517, 29.0, 0.41, 2.3], "200 to 300": [15.8, 0.412, 23.1, 0.44, 7.2], "300 to 400": [12.8, 0.313, 12.9, 0.42, 7.7], "400 to 500": [9.2, 0.234, 5.9, 0.35, 7.5], "500 to 600": [9.6, 0.208, 4.6, 0.29, 12.5], "600 to 700": [9.3, 0.185, 3.3, 0.25, 14.9], "700 to 800": [6.6, 0.17, 1.7, 0.17, 14.3], "800 to 900": [6.2, 0.15, 1.1, 0.12, 12.7], "900 to 1000": [6.0, 0.139, 0.8, 0.09, 11.5], "1000 to 1100": [2.6, 0.123, 0.2, 0.07, 5.4], "1100 to 1200": [1.0, 0.08, 0.0, 0.03, 3.1], "1200 to 1300": [0.1, 0.026, 0.0, 0.02, 0.4]}}, "dielectric_response": {"method": "Perturbation theory in r²SCAN+rVV10 by our DFT code, on a shifted 2×2×2 mesh, with the ions' part from the harmonic modes at Γ. One soft mode can dominate that part in a cell, so these are medians over every cell.", "known_error": "These weren't themselves checked against measurements. In 356 oxide cells both constants were a median 2% above those of a method in VASP, whose static constant erred by about 25% against measured oxides. That one was 1.6 to 1.8 times too high for five of nine films with much La or Zr, and only 0.4 to 0.6 of the four highest measured constants, those of Nb₂O₅, SrTa₂O₆, LaLuO₃ and a bismuth borate.", "electronic_dielectric_constant": 2.78, "static_dielectric_constant": 7.46, "mean_born_charges_e": {"Al": 2.79, "Ga": 2.92, "Ge": 3.3, "O": -1.74, "Si": 3.24}}, "run_times": ["r²SCAN+rVV10 relaxation, perturbation theory with a field and Allen–Feldman sums in our DFT code, 6 runs (99 to 102 atoms): 398 to 586 s each on 16 vCPUs (AMD EPYC)."]}